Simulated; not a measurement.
{"material": "amorphous SiO₂/largely crystalline HfO₂ with an oxide layer of 75% Tc and 25% Ge", "family": "dipole layers between amorphous silica and largely crystalline hafnia", "design": {"dopant": "Ge", "codopant": "Tc", "share": 75}, "added_cations_1e14_per_cm2": {"Ge": 1.81, "Tc": 5.44}, "method": "Learned potentials made this structure. NEP89 quenched the two films, and PET-MAD relaxed them, and then, with every mass set to 25 u, melted the middle of the stack at 5000 K, held it at 3200 K for 4.5 ps, cooled it to 1400 K in 9 ps and then to 100 K, and relaxed it. r²SCAN at 500 eV (PAW, Γ point, dipole correction) then relaxed it for up to 12 steps, towards 0.12 eV/Å. Atoms tagged 0 stayed where the potentials put them, and those tagged 2 moved as one body. The undoped stacks' and crystalline oxides' values were calculated beforehand in the DFT code, with the same PAW files. A threshold shift is the vacuum step of a blank, which is the same stack with a layer of HfO₂, less this stack's. In trials with Tc alone, no chain of bonds joined the silica to the hafnia in 8 of 11 cells. The shift of such a cell is that of two separate faces with the oxide between them, and not of a bonded gate stack.", "check_against_measurements": "This method missed its check: for six elements, differences between mean shifts were 0.32 V off, where 0.25 was allowed and predicting no change gives 0.44. That supports a large change's direction, and not its size. The other quantities are unchecked. No measured shift was compared for Ge. No measured shift was compared for Tc.", "limits": "There is no silicon channel, gate metal or fixed charge, and the layer was put at the interface by hand. The potentials have no explicit long-range electrostatics. PET-MAD's energies favour large dipoles more than r²SCAN's do, so it probably exaggerates differences between layers. The slab's free faces can set its gap. The melt's height is fixed by an assumed volume for each oxide, which the added thickness mostly repeats.", "note": "This is one small glass. Its step scatters from glass to glass by 0.6 to 1.2 V, depending on the layer, so only the mean of many is a prediction. A state's shares are as the DFT code divides it among the atoms, and another division would give other shares.", "zero_of_the_shifts": "The blank only adds HfO₂ to HfO₂, which should shift nothing, yet its vacuum step lies 0.26 ± 0.05 V from that of the stack with no layer, for an unknown cause. So the zero of these shifts is unsure by about that much, and those from the blank were mostly more negative than the measured ones.", "left_out_of_the_mean_because": "the gap was under 0.2 eV", "r2SCAN": {"vacuum_step_hafnia_less_silica_eV": -2.563, "slab_gap_eV": 0.032, "highest_filled_state_shares": {"O": 0.95, "Si": 0.05, "Hf": 0.0, "Tc": 0.0, "Ge": 0.0}, "lowest_empty_state_shares": {"O": 0.48, "Si": 0.0, "Hf": 0.02, "Tc": 0.49, "Ge": 0.01}, "threshold_shift_V": 0.177, "largest_force_left_eV_per_angstrom": 0.36, "dopants": {"Ge": {"effective_coordination_number": 3.78, "oxygen_bond_angstrom": 1.769, "share_of_its_oxygens_on_Si": 0.5, "share_of_its_oxygens_on_Hf": 0.38}, "Tc": {"effective_coordination_number": 3.89, "oxygen_bond_angstrom": 1.725, "share_of_its_oxygens_on_Si": 0.12, "share_of_its_oxygens_on_Hf": 0.4}}, "Si_O_Si_bridges": 45, "oxygens_on_one_Si": 7, "O_O_bonds": 0}, "structure_from_the_learned_potentials": {"cell_angstrom": [10.5, 10.5, 32.0], "elements": "O Si Si Si O O O Si O O O Si Si O Si O Si Si Si O Si O O Si O O O Si Si O O O O O Si O O Si O O Si O O O O Si O O Si O O O O Si O Si O O O Si Si O O Si O O O O O O O O Hf O O Hf O O O O Hf O O Hf Hf O Hf O O O Hf O Hf O O O O O Hf O Hf O O O Hf O O Hf O O Hf Hf O O Hf O O O O Hf Hf O O O O Hf O Hf O O Hf O O O Hf O O O Hf O Hf O O Hf O Tc O O O Tc O O O Tc O O Tc O O O O O Tc O Ge O O O O O Tc Ge O O O O O", "tags": "111000111110010001101110010110011100010110000011001010110000011100100001212122111212211222111112212121112212111121222211221111222212112222221121111111111111111111111111111111111", "positions_angstrom": [[4.93, 2.597, 12.199], [3.584, 2.752, 11.219], [6.522, 7.195, 9.353], [1.159, 3.825, 6.174], [6.919, 7.622, 6.19], [6.469, 1.469, 6.411], [0.058, 4.172, 10.165], [0.648, 3.923, 11.679], [7.827, 0.684, 20.805], [8.191, 9.652, 11.126], [4.79, 10.267, 11.276], [8.874, 3.632, 6.499], [10.361, 4.846, 8.675], [10.177, 8.018, 12.809], [3.841, 4.795, 5.978], [1.033, 4.197, 7.761], [7.846, 0.888, 7.088], [8.199, 0.543, 10.214], [3.279, 10.196, 10.422], [4.77, 3.497, 5.579], [10.004, 6.394, 12.892], [9.79, 0.895, 10.208], [5.068, 8.331, 13.088], [8.081, 8.376, 7.074], [1.217, 0.791, 8.411], [8.863, 5.958, 11.873], [1.856, 8.238, 7.592], [7.353, 5.519, 11.581], [0.51, 10.484, 9.604], [8.982, 2.022, 6.793], [10.392, 9.069, 9.043], [8.742, 4.476, 16.936], [5.846, 7.918, 10.599], [7.398, 4.371, 14.708], [2.26, 1.358, 7.308], [3.602, 4.779, 7.577], [3.718, 9.927, 8.801], [9.148, 1.933, 13.362], [2.317, 4.683, 5.385], [7.521, 2.051, 13.28], [6.549, 2.503, 12.017], [7.567, 8.204, 8.633], [1.594, 2.268, 6.159], [10.159, 4.002, 5.548], [4.715, 6.122, 5.656], [6.066, 3.047, 6.462], [2.174, 3.371, 11.835], [7.122, 1.543, 10.866], [0.318, 7.854, 8.067], [0.245, 6.421, 8.841], [1.603, 10.148, 10.697], [8.157, 9.908, 6.532], [7.671, 8.568, 13.642], [4.162, 3.597, 8.519], [10.072, 2.876, 12.4], [4.76, 8.678, 11.523], [7.372, 3.883, 5.938], [3.384, 2.216, 8.12], [7.768, 0.681, 8.674], [3.17, 9.232, 7.425], [5.41, 7.195, 6.666], [4.044, 3.865, 10.093], [7.18, 5.896, 10.034], [6.378, 7.588, 13.622], [5.585, 6.609, 8.181], [2.811, 0.039, 6.532], [3.215, 1.385, 10.545], [9.612, 7.793, 6.946], [8.996, 4.578, 7.822], [4.389, 8.449, 6.734], [5.712, 3.369, 8.034], [3.279, 8.479, 10.968], [4.287, 0.056, 26.186], [4.082, 8.959, 16.042], [5.759, 0.057, 24.801], [5.842, 8.59, 21.231], [2.994, 8.813, 26.558], [8.279, 7.055, 24.607], [2.096, 1.775, 22.776], [7.064, 8.775, 22.812], [3.408, 0.138, 22.519], [8.282, 3.556, 24.608], [7.128, 5.344, 22.993], [4.287, 3.556, 26.189], [6.871, 5.309, 25.092], [2.813, 5.744, 14.633], [3.222, 3.49, 22.438], [5.754, 7.057, 24.799], [0.188, 1.806, 26.609], [0.187, 8.808, 26.611], [6.025, 1.826, 21.338], [10.128, 0.06, 20.892], [0.596, 8.763, 21.354], [1.594, 0.216, 17.85], [4.473, 6.973, 20.728], [3.034, 0.057, 24.6], [5.435, 8.805, 26.614], [4.381, 8.684, 22.662], [9.539, 3.556, 26.189], [7.028, 6.865, 20.996], [1.62, 5.311, 25.087], [4.562, 1.771, 22.824], [9.54, 5.93, 14.442], [9.808, 7.013, 20.826], [1.624, 1.808, 25.086], [0.503, 7.06, 24.796], [3.021, 3.187, 15.54], [6.874, 1.806, 25.094], [7.519, 9.055, 19.599], [1.861, 8.932, 22.938], [0.591, 5.281, 21.211], [8.421, 7.017, 22.499], [5.759, 3.557, 24.802], [9.622, 8.795, 22.688], [1.623, 8.809, 25.084], [0.508, 0.058, 24.795], [0.185, 5.308, 26.611], [5.432, 5.308, 26.615], [5.018, 5.01, 19.168], [8.761, 3.577, 22.474], [9.537, 7.057, 26.188], [8.285, 0.05, 24.608], [1.862, 5.241, 22.942], [4.438, 5.277, 22.719], [6.077, 2.118, 19.113], [8.814, 0.326, 22.624], [3.032, 3.559, 24.604], [9.542, 0.054, 26.188], [8.245, 5.309, 26.562], [8.248, 1.809, 26.563], [3.271, 6.973, 22.531], [2.992, 5.313, 26.558], [5.088, 10.494, 21.049], [7.217, 1.724, 22.981], [6.872, 8.807, 25.092], [3.027, 7.066, 24.602], [0.506, 3.559, 24.796], [2.995, 1.81, 26.557], [4.284, 7.059, 26.187], [5.435, 1.806, 26.614], [5.89, 5.165, 21.308], [5.226, 7.459, 18.012], [8.245, 8.806, 26.565], [3.003, 6.121, 19.343], [0.827, 5.981, 19.059], [4.984, 3.318, 18.491], [5.445, 3.515, 16.894], [0.664, 4.536, 15.913], [6.512, 6.234, 12.768], [2.376, 4.698, 15.869], [3.434, 2.674, 18.475], [6.636, 9.511, 16.807], [2.331, 10.084, 20.587], [8.842, 10.199, 19.524], [2.508, 4.618, 20.598], [2.989, 5.362, 17.423], [5.53, 8.282, 16.55], [1.937, 7.189, 21.003], [7.084, 3.971, 11.669], [9.68, 5.419, 22.779], [7.22, 3.613, 21.11], [4.694, 3.347, 20.987], [8.952, 4.394, 15.298], [9.459, 2.684, 14.848], [8.938, 9.302, 12.677], [8.879, 0.661, 18.185], [9.784, 1.908, 22.97], [8.648, 6.859, 17.883], [6.128, 7.174, 15.206], [10.088, 3.687, 20.953], [2.659, 9.863, 18.811], [9.909, 7.05, 18.926], [4.217, 10.369, 18.476], [10.296, 8.852, 19.208], [0.698, 5.366, 12.5], [9.531, 0.344, 13.337], [2.585, 8.141, 18.522]]}, "structure_after_r2SCAN": {"cell_angstrom": [10.5, 10.5, 32.0], "elements": "O Si Si Si O O O Si O O O Si Si O Si O Si Si Si O Si O O Si O O O Si Si O O O O O Si O O Si O O Si O O O O Si O O Si O O O O Si O Si O O O Si Si O O Si O O O O O O O O Hf O O Hf O O O O Hf O O Hf Hf O Hf O O O Hf O Hf O O O O O Hf O Hf O O O Hf O O Hf O O Hf Hf O O Hf O O O O Hf Hf O O O O Hf O Hf O O Hf O O O Hf O O O Hf O Hf O O Hf O Tc O O O Tc O O O Tc O O Tc O O O O O Tc O Ge O O O O O Tc Ge O O O O O", "tags": "111000111110010001101110010110011100010110000011001010110000011100100001212122111212211222111112212121112212111121222211221111222212112222221121111111111111111111111111111111111", "positions_angstrom": [[4.997, 2.578, 12.234], [3.655, 2.783, 11.271], [6.542, 7.191, 9.348], [1.159, 3.825, 6.174], [6.919, 7.622, 6.19], [6.469, 1.469, 6.411], [0.088, 4.173, 10.152], [0.743, 4.003, 11.633], [8.085, 1.182, 20.724], [8.149, 9.772, 11.211], [5.092, 10.433, 10.89], [8.874, 3.632, 6.499], [10.361, 4.846, 8.675], [10.303, 8.11, 12.638], [3.841, 4.795, 5.978], [1.033, 4.197, 7.761], [7.846, 0.888, 7.088], [8.216, 0.627, 10.214], [3.342, 10.249, 10.407], [4.77, 3.497, 5.579], [10.195, 6.493, 12.838], [9.825, 0.883, 10.221], [5.479, 8.845, 13.05], [8.081, 8.376, 7.074], [1.217, 0.791, 8.411], [8.919, 5.897, 12.118], [1.856, 8.238, 7.592], [7.402, 5.66, 11.688], [0.521, 10.472, 9.583], [8.982, 2.022, 6.793], [10.392, 9.069, 9.043], [9.13, 4.714, 16.918], [5.818, 7.912, 10.568], [7.77, 4.66, 14.686], [2.26, 1.358, 7.308], [3.602, 4.779, 7.577], [3.718, 9.927, 8.801], [9.262, 2.055, 13.363], [2.317, 4.683, 5.385], [7.634, 2.183, 13.314], [6.625, 2.62, 12.062], [7.567, 8.204, 8.633], [1.594, 2.268, 6.159], [10.159, 4.002, 5.548], [4.715, 6.122, 5.656], [6.066, 3.047, 6.462], [2.251, 3.431, 11.857], [7.298, 1.778, 10.867], [0.318, 7.854, 8.067], [0.245, 6.421, 8.841], [1.646, 10.122, 10.636], [8.157, 9.908, 6.532], [7.997, 8.647, 13.797], [4.162, 3.597, 8.519], [10.16, 3.017, 12.412], [5.025, 8.952, 11.487], [7.372, 3.883, 5.938], [3.384, 2.216, 8.12], [7.768, 0.681, 8.674], [3.17, 9.232, 7.425], [5.41, 7.195, 6.666], [4.096, 3.84, 10.102], [7.317, 6.01, 10.126], [6.589, 7.866, 13.651], [5.585, 6.609, 8.181], [2.811, 0.039, 6.532], [3.203, 1.382, 10.703], [9.612, 7.793, 6.946], [8.996, 4.578, 7.822], [4.389, 8.449, 6.734], [5.712, 3.369, 8.034], [3.448, 8.765, 11.276], [4.565, 0.57, 26.118], [4.156, 9.406, 15.921], [6.037, 0.572, 24.733], [6.087, 9.107, 21.196], [3.272, 9.328, 26.49], [8.558, 7.57, 24.538], [2.379, 2.295, 22.697], [7.346, 9.314, 22.742], [3.687, 0.659, 22.458], [8.561, 4.071, 24.54], [7.412, 5.842, 22.912], [4.565, 4.071, 26.12], [7.149, 5.824, 25.024], [2.398, 6.598, 14.728], [3.5, 4.011, 22.37], [6.032, 7.572, 24.73], [0.466, 2.321, 26.541], [0.466, 9.322, 26.543], [6.284, 2.345, 21.264], [10.373, 0.548, 20.806], [0.851, 9.282, 21.294], [1.795, 0.8, 17.808], [4.732, 7.481, 20.66], [3.312, 0.572, 24.532], [5.713, 9.32, 26.546], [4.648, 9.188, 22.604], [9.817, 4.071, 26.121], [7.288, 7.398, 20.95], [1.899, 5.826, 25.019], [4.843, 2.286, 22.767], [10.009, 6.05, 14.464], [10.068, 7.526, 20.771], [1.902, 2.323, 25.017], [0.781, 7.574, 24.728], [3.695, 4.22, 15.116], [7.152, 2.321, 25.026], [7.719, 9.573, 19.449], [2.126, 9.45, 22.861], [0.857, 5.793, 21.13], [8.695, 7.526, 22.442], [6.037, 4.072, 24.733], [9.903, 9.296, 22.644], [1.901, 9.324, 25.016], [0.786, 0.573, 24.727], [0.464, 5.823, 26.543], [5.71, 5.822, 26.546], [5.3, 5.488, 19.07], [9.022, 4.096, 22.405], [9.815, 7.572, 26.12], [8.563, 0.565, 24.54], [2.14, 5.755, 22.863], [4.719, 5.802, 22.655], [6.318, 2.606, 19.054], [9.082, 0.835, 22.553], [3.31, 4.074, 24.536], [9.82, 0.569, 26.119], [8.524, 5.824, 26.494], [8.526, 2.324, 26.495], [3.529, 7.479, 22.457], [3.27, 5.827, 26.49], [5.346, 11.005, 20.983], [7.494, 2.239, 22.903], [7.151, 9.322, 25.023], [3.306, 7.581, 24.534], [0.785, 4.074, 24.728], [3.274, 2.324, 26.489], [4.562, 7.573, 26.118], [5.714, 2.321, 26.546], [6.158, 5.682, 21.229], [5.16, 7.85, 17.953], [8.524, 9.321, 26.496], [3.271, 6.676, 19.251], [1.073, 6.508, 18.996], [5.29, 3.822, 18.352], [5.853, 4.008, 16.792], [1.045, 4.471, 15.883], [6.581, 6.512, 12.806], [2.566, 5.282, 15.76], [3.727, 3.212, 18.258], [6.702, 9.844, 16.758], [2.578, 10.618, 20.513], [9.063, 10.684, 19.435], [2.793, 5.175, 20.503], [3.178, 5.89, 17.331], [5.546, 8.668, 16.493], [2.199, 7.721, 20.927], [6.958, 4.16, 11.826], [9.967, 5.937, 22.719], [7.484, 4.122, 21.034], [4.958, 3.873, 20.938], [9.316, 4.545, 15.283], [9.636, 2.788, 14.858], [9.089, 9.428, 12.662], [9.071, 1.134, 18.084], [10.052, 2.414, 22.882], [8.801, 7.231, 17.92], [6.14, 7.501, 15.218], [10.34, 4.212, 20.874], [2.863, 10.416, 18.734], [10.115, 7.519, 18.876], [4.431, 10.875, 18.377], [10.451, 9.352, 19.101], [0.861, 5.5, 12.33], [9.667, 0.472, 13.326], [2.71, 8.709, 18.447]]}, "run_times": ["melt and quench of 2 cells with the learned potential PET-MAD, 64 runs (177 atoms): 2,318 to 9,558 s each on 4 vCPUs (AMD EPYC, Intel Xeon).", "r²SCAN relaxation, 124 runs (177 atoms): 171 to 2,116 s each on 16 vCPUs (AMD EPYC, Intel Xeon).", "HSE06 single point, 3 runs (177 atoms): 938 to 993 s each on 16 vCPUs (AMD EPYC)."]}